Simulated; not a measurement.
{"formula": "Sc4CoNi2Cu", "space_group": "R-3m", "property": "electric field gradients and quadrupole couplings", "method": {"name": "r²SCAN", "program": "our DFT code", "known_error": "In our tests on 74 crystals, none a known magnet or with a U, 83 quadrupole couplings lay typically 10% from the measured ones, but small ones can be far off, and in four salts with nearly degenerate d orbitals Fe's Mössbauer splittings were mostly 1.6 to 3 times too large."}, "notes": ["The gradients are for atoms at rest. Vzz is the tensor's principal value of largest size. A coupling is the size of eQVzz/h, for the isotope's tabulated quadrupole moment Q (Stone, IAEA, INDC(NDS)-0833, 2021). A site's number counts its element's sites in the structure's order.", "The gradient at Ni is less sure than the known error says. In our repeats of gradients over 0.3 × 10²¹ V/m² that passed our other checks, our DFT code's and VASP's sizes differed by over a quarter at 17 of 48 sites of Ni and 12 of 44 of Ir, against 4% of all others.", "The gradients are those of the magnetic state, whose order, uneven filling of the orbitals or slight distortion can give a site a gradient or an asymmetry that the structure's symmetry forbids. Where it makes a site's atoms differ, the largest is given. An NQR line leaves out the hyperfine field of that order, which would split it.", "The remaining notes are on the crystal's structure and ground state.", "r²SCAN puts the magnetic metals Cr, Fe and Co too low in energy beside many of their compounds, so one that has been made can seem unstable, most of all where that element is among its competing phases.", "r²SCAN can give a metal moments that are too large, or that the real one lacks, and can choose the wrong order."], "caution": "Some of these results are doubtful; see the notes after them.", "values": {"sites": {"Sc1": {"Vzz_1e21_V_per_m2": -0.4, "asymmetry": 0.0, "isotope": "45Sc", "quadrupole_coupling_size_MHz": 2.12, "highest_NQR_line_MHz": 0.454}, "Sc2": {"Vzz_1e21_V_per_m2": 0.23, "asymmetry": 0.0, "isotope": "45Sc", "quadrupole_coupling_size_MHz": 1.2, "highest_NQR_line_MHz": 0.258}, "Co": {"Vzz_1e21_V_per_m2": 0.58, "asymmetry": 0.0, "isotope": "59Co", "quadrupole_coupling_size_MHz": 5.93, "highest_NQR_line_MHz": 1.27}, "Ni": {"Vzz_1e21_V_per_m2": -0.3, "asymmetry": 0.0, "isotope": "61Ni", "quadrupole_coupling_size_MHz": 1.19, "highest_NQR_line_MHz": 0.594}, "Cu": {"Vzz_1e21_V_per_m2": -0.8, "asymmetry": 0.0, "Vzz_axis": "along c (towards a neighbouring Sc)", "isotope": "63Cu", "quadrupole_coupling_size_MHz": 4.25, "highest_NQR_line_MHz": 2.13}}}, "structure": {"cell": {"a": 4.48, "c": 22.004}, "sites": [["Sc", "6c", 0, 0, 0.1229], ["Sc", "6c", 0, 0, 0.3733], ["Co", "3a", 0, 0, 0], ["Ni", "6c", 0, 0, 0.2508], ["Cu", "3b", 0, 0, 0.5]], "relaxed_in": "r²SCAN", "starting_structure": "a calculated one from the Alexandria database"}, "ground_state": {"method": "r²SCAN", "program": "our DFT code", "energy_above_hull_meV_per_atom": 12, "magnetic_order": "antiferromagnetic"}, "notes_on_the_results": {"notes": ["By Löwdin's projections, Cu's d orbitals hold 9.69 electrons, and dxy + dx²−y² − (dxz + dyz)/2 − dz² is 0.00, with z along the axis of Vzz. These counts move charge from anions to cations, so they compare only between sites with like neighbours, and to about 0.03 electron. A positive imbalance makes Vzz more positive, but uneven p orbitals, which aren't counted, often outweigh it.", "At Sc1, Sc2, Co and Ni, a coarser mesh of k-points may change the gradient by up to a quarter, or by 0.04 × 10²¹ V/m² where it is small."]}, "run_times": {"this_property": ["Our DFT code, r²SCAN single point with electric field gradients, 2 runs (16 atoms, spin-polarised): 31 s (432 k-points) and 50 s (784 k-points) on 16 vCPUs (AMD EPYC).", "Our DFT code, r²SCAN single point (16 atoms, 432 k-points, spin-polarised): 41 s on 16 vCPUs (AMD EPYC).", "Together these used 33 vCPU-minutes."]}}